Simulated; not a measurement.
{"formula": "Sr2CoPdO5", "space_group": "Cmc2_1", "property": "Bader charges", "method": {"name": "r²SCAN+U (U = 2.3 eV on Co), with Bader's analysis of the density", "program": "our DFT code", "known_error": "In our tests on over 100 crystals, our DFT code's and VASP's mean charges of an element differed by 0.01 e in the median, and by about 0.3 e at most, in perchlorates, where our DFT code's match a calculation with all the electrons."}, "notes": ["Sites are numbered by element in the order of the structure's list, and are given only where an element's atoms differ by 0.05 e or more.", "A Bader charge is not an oxidation state: in a salt it's usually smaller, and in an alloy it also counts how the atoms share the space.", "Our own script averages the atoms' charges, and gives any maximum of the density on a bond between two like atoms of a non-metal or metalloid to those atoms.", "The remaining notes are on the crystal's structure and ground state.", "In our tests on oxides, the gap in r²SCAN with a U missed measured ones by 0.5 eV on average, and was about as often too wide as too narrow.", "r²SCAN+U can choose the wrong magnetic order, or give one to a crystal that really has none."], "structure": {"cell": {"a": 3.278, "b": 14.107, "c": 10.098}, "sites": [["Sr", "4a", 0, 0.1084, 0], ["Sr", "4a", 0, 0.1309, 0.3896], ["Co", "4a", 0, 0.4683, 0.2247], ["Pd", "4a", 0, 0.2157, 0.6747], ["O", "4a", 0, 0.0722, 0.646], ["O", "4a", 0, 0.2791, 0.0493], ["O", "4a", 0, 0.3012, 0.299], ["O", "4a", 0, 0.3632, 0.6909], ["O", "4a", 0, 0.5002, 0.4056]], "relaxed_in": "r²SCAN+U (U = 2.3 eV on Co)", "starting_structure": "a calculated one from the Alexandria database"}, "values": {"mean_charges_e": {"Sr": 1.59, "Co": 1.29, "Pd": 1.35, "O": -1.16}, "charges_of_unlike_sites_e": {"O1": -1.14, "O2": -1.03, "O3": -1.02, "O4": -1.25, "O5": -1.38}, "mean_basin_volumes_Å3": {"Sr": 15.4, "Co": 10.5, "Pd": 12.0, "O": 12.7}}, "ground_state": {"method": "r²SCAN+U", "program": "our DFT code", "energy_above_hull_meV_per_atom": 94, "magnetic_order": "antiferromagnetic"}, "run_times": {"this_property": ["Our DFT code, r²SCAN+U single point with Bader charges (36 atoms, 90 k-points, spin-polarised): 2.2 min on 16 vCPUs (AMD EPYC)."]}}